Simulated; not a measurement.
{"material": "amorphous Ta₀.₆La₀.₄O₂.₁ on AlGaAs₂", "family": "amorphous insulators on silicon, germanium and other cubic channels", "design": {"channel": "AlGaAs2", "host": "Ta", "guest": "La", "share": 0.4, "nitrogen": 0}, "what": "one periodic stack of amorphous Ta₀.₆La₀.₄O₂.₁ and AlGaAs₂(001), with two interfaces", "formula": "Al24Ga24La16Ta24As40O96", "method": "A stack is periodic, with two abrupt interfaces on AlGaAs₂(001), and has no native oxide, interlayer, hydrogen or fixed charge. Both of the channel's faces end in Al and Ga. The insulator has just enough extra anions to take the electrons of the faces' cut bonds. The channel is an unstrained, ordered cell of eight atoms, and not a random alloy. The insulator was melted and quenched between the faces by the learned potential PET-MAD, with every mass set to 25 u, under restraints that keep the channel whole, its back bonds free of anions, the anions apart and the film unpolarised. Then r²SCAN relaxed it for up to about eight steps at one k-point, with the channel's inner planes held, and lined up the two sides by the potentials at their atoms. The insulator's edges are medians over 6 cells of the glass alone, which PET-MAD quenched and r²SCAN relaxed. They are from PBE0 with 1/ε∞ of exact exchange, in one snapshot of PET-MAD's zero-point and 300 K vibrations. The channel's edges are HSE06's at r²SCAN's lattice, with the valence edge raised as spin–orbit coupling raises r²SCAN's. The code is our DFT code, but for the channel's lattice and spin–orbit shift and the glass's ε∞, which are VASP's.", "check_against_measurements": {"summary": "This method failed its check, against internal photoemission from one group on 12 channels and photoemission from seven groups on silicon. Between channels, a change in the insulator's conduction edge over the channel's valence edge was 0.68 eV off (root mean square), where 0.5 was allowed and predicting no change gives 0.70. A change of insulator was 0.69 eV off for electrons, against 0.64, and 0.87 for holes, against 0.92. Without silica, both were about twice as far off as predicting no change. Against internal photoemission, the conduction edges of insulators other than silica lay 0.5 eV too low on silicon, on average, and 0.5 eV too high on germanium. Barriers for holes were 0.7 eV too high on average, and Al₂O₃'s and HfO₂'s on silicon 0.9 to 2.3 eV too high. Nine of the alloy channels weren't compared, SiGe among them. The channel's gap, which the barrier for electrons subtracts, is unchecked, as are the density, the permittivity and the bonds.", "properties": {}}, "caveats": ["The potential feels no long-range field, and it sets where the ions near the interface end up, and so the interface's dipole. Melting eight pairs again in r²SCAN moved their mean barriers by up to 0.7 eV, and the standard errors leave that out.", "A stack has a gap if r²SCAN gives it over 0.3 eV at its one k-point. The others are averaged in, and the mean is unsound if they are the majority.", "By our own rule, a cell is partly crystallised if its cations' strongest Bragg peak is over half a perfect crystal's. Glassy ones have 0.15 to 0.4 of it, and some lie between.", "The hybrid's gaps of these glasses can miss those of real films by about 2 eV either way. Silica's is 9.9 eV against a measured 8.9 (Afanas'ev and Stesmans, 2000)."], "this_stack": {"electron_barrier_ev": 1.166, "hole_barrier_ev": 2.964, "r2scan_gap_at_one_k_point_ev": 2.197}, "mean_of_all_stacks": {"electron_barrier_ev": 1.019, "hole_barrier_ev": 3.111, "percent_with_a_gap": 100.0}, "partly_crystallised": false, "strongest_bragg_peak_of_the_cations": 0.313, "mean_atom_of_the_channel_faces": {"bonds_to_insulator_anions": 2.062, "bonds_to_insulator_cations": 0.0, "bonds_along_the_face": 0.0, "share_with_under_four_bonds": 0.0}, "largest_force_left_ev_angstrom": 0.303, "quench_ps": 14.1, "structure_from_learned_potential": {"lattice_angstrom": [[11.347, 0.0, 0.0], [0.0, 11.347, 0.0], [0.0, 0.0, 32.763]], "sites_fractional": [["Al", 0.0136, 0.0203, 0.43], ["Ga", 0.2297, 0.2208, 0.4208], ["Al", 0.9762, 0.4577, 0.439], ["Ga", 0.2642, 0.7658, 0.4386], ["Al", 0.4858, 0.9528, 0.4404], ["Ga", 0.7797, 0.2496, 0.4261], ["Al", 0.5381, 0.5236, 0.441], ["Ga", 0.7283, 0.7328, 0.4281], ["As", 0.1185, 0.376, 0.3882], ["As", 0.3894, 0.1109, 0.3925], ["As", 0.1225, 0.868, 0.393], ["As", 0.3785, 0.6183, 0.3968], ["As", 0.6283, 0.3743, 0.3935], ["As", 0.8794, 0.1154, 0.382], ["As", 0.6157, 0.8681, 0.3869], ["As", 0.8814, 0.6148, 0.3947], ["Al", 0.0003, 0.2508, 0.3434], ["Ga", 0.2501, 0.9956, 0.3483], ["Al", 0.9993, 0.7458, 0.3485], ["Ga", 0.2533, 0.5024, 0.3483], ["Al", 0.5009, 0.2492, 0.3484], ["Ga", 0.7429, 0.9929, 0.3443], ["Al", 0.4915, 0.7413, 0.3466], ["Ga", 0.7509, 0.4985, 0.3478], ["As", 0.1246, 0.125, 0.3031], ["As", 0.3754, 0.375, 0.3031], ["As", 0.1246, 0.625, 0.3031], ["As", 0.3754, 0.875, 0.3031], ["As", 0.6246, 0.125, 0.3031], ["As", 0.8754, 0.375, 0.3031], ["As", 0.6246, 0.625, 0.3031], ["As", 0.8754, 0.875, 0.3031], ["Al", 0.0, 0.0, 0.2598], ["Ga", 0.25, 0.25, 0.2598], ["Al", 0.0, 0.5, 0.2598], ["Ga", 0.25, 0.75, 0.2598], ["Al", 0.5, 0.0, 0.2598], ["Ga", 0.75, 0.25, 0.2598], ["Al", 0.5, 0.5, 0.2598], ["Ga", 0.75, 0.75, 0.2598], ["As", 0.1246, 0.375, 0.2165], ["As", 0.3754, 0.125, 0.2165], ["As", 0.1246, 0.875, 0.2165], ["As", 0.3754, 0.625, 0.2165], ["As", 0.6246, 0.375, 0.2165], ["As", 0.8754, 0.125, 0.2165], ["As", 0.6246, 0.875, 0.2165], ["As", 0.8754, 0.625, 0.2165], ["Al", 0.0, 0.25, 0.1732], ["Ga", 0.25, 0.0, 0.1732], ["Al", 0.0, 0.75, 0.1732], ["Ga", 0.25, 0.5, 0.1732], ["Al", 0.5, 0.25, 0.1732], ["Ga", 0.75, 0.0, 0.1732], ["Al", 0.5, 0.75, 0.1732], ["Ga", 0.75, 0.5, 0.1732], ["As", 0.1246, 0.125, 0.1299], ["As", 0.3754, 0.375, 0.1299], ["As", 0.1246, 0.625, 0.1299], ["As", 0.3754, 0.875, 0.1299], ["As", 0.6246, 0.125, 0.1299], ["As", 0.8754, 0.375, 0.1299], ["As", 0.6246, 0.625, 0.1299], ["As", 0.8754, 0.875, 0.1299], ["Al", 0.9942, 0.0092, 0.0862], ["Ga", 0.2396, 0.2568, 0.0844], ["Al", 0.9997, 0.5004, 0.0842], ["Ga", 0.2507, 0.7502, 0.0862], ["Al", 0.4912, 0.0144, 0.0876], ["Ga", 0.7573, 0.2399, 0.0852], ["Al", 0.4997, 0.5051, 0.0864], ["Ga", 0.7509, 0.7475, 0.0873], ["As", 0.1162, 0.3783, 0.0356], ["As", 0.3709, 0.1401, 0.0401], ["As", 0.1148, 0.8744, 0.0452], ["As", 0.3938, 0.6471, 0.0409], ["As", 0.6187, 0.3652, 0.0472], ["As", 0.8951, 0.14, 0.0373], ["As", 0.6334, 0.8973, 0.0502], ["As", 0.8649, 0.6199, 0.0408], ["Al", 0.9838, 0.3234, 0.9695], ["Ga", 0.2597, 0.9848, 0.0063], ["Al", 0.9638, 0.773, 0.0013], ["Ga", 0.2722, 0.4986, 0.0054], ["Al", 0.4747, 0.2956, 0.9973], ["Ga", 0.7681, 0.9975, 0.0043], ["Al", 0.5134, 0.8142, 0.0002], ["Ga", 0.742, 0.4722, 0.0015], ["Ta", 0.6742, 0.8996, 0.5949], ["Ta", 0.6498, 0.2783, 0.827], ["La", 0.472, 0.5938, 0.9378], ["O", 0.934, 0.0952, 0.7643], ["Ta", 0.1132, 0.603, 0.5205], ["O", 0.0587, 0.0877, 0.5594], ["O", 0.26, 0.2983, 0.5589], ["O", 0.2692, 0.5657, 0.7549], ["O", 0.4873, 0.4356, 0.4824], ["O", 0.6055, 0.772, 0.9595], ["O", 0.7132, 0.061, 0.9531], ["O", 0.6201, 0.5562, 0.6208], ["O", 0.4105, 0.1999, 0.6241], ["La", 0.9905, 0.9874, 0.9309], ["La", 0.6779, 0.7781, 0.7091], ["La", 0.8232, 0.9471, 0.8001], ["Ta", 0.3756, 0.3263, 0.8722], ["O", 0.1553, 0.8138, 0.5919], ["O", 0.9021, 0.5079, 0.6186], ["O", 0.2764, 0.3642, 0.8298], ["Ta", 0.1857, 0.8843, 0.7555], ["O", 0.6852, 0.1107, 0.8108], ["Ta", 0.7459, 0.4518, 0.6109], ["O", 0.8043, 0.7899, 0.5924], ["Ta", 0.7515, 0.7562, 0.9253], ["O", 0.2932, 0.9991, 0.8705], ["O", 0.6175, 0.4378, 0.8475], ["O", 0.9492, 0.218, 0.6306], ["Ta", 0.9054, 0.1074, 0.5941], ["O", 0.1332, 0.5523, 0.581], ["O", 0.0479, 0.4894, 0.4859], ["O", 0.1113, 0.2531, 0.7167], ["O", 0.3706, 0.8706, 0.456], ["O", 0.7349, 0.1635, 0.4729], ["La", 0.6893, 0.3048, 0.5241], ["Ta", 0.4175, 0.1319, 0.5735], ["Ta", 0.5827, 0.1026, 0.7537], ["O", 0.1152, 0.1273, 0.4453], ["O", 0.7796, 0.8281, 0.4725], ["O", 0.3927, 0.4843, 0.8866], ["O", 0.2142, 0.0276, 0.6434], ["O", 0.2904, 0.0341, 0.5629], ["Ta", 0.0899, 0.6034, 0.9311], ["O", 0.6738, 0.305, 0.5947], ["O", 0.2985, 0.7991, 0.7228], ["O", 0.0382, 0.447, 0.9395], ["O", 0.3727, 0.7899, 0.9049], ["O", 0.4675, 0.6646, 0.8291], ["Ta", 0.9164, 0.464, 0.8053], ["O", 0.76, 0.3795, 0.665], ["O", 0.5069, 0.0073, 0.9064], ["O", 0.6606, 0.6619, 0.8887], ["O", 0.6774, 0.9641, 0.7447], ["La", 0.4702, 0.8886, 0.8305], ["Ta", 0.3562, 0.3667, 0.5095], ["O", 0.8743, 0.6442, 0.9272], ["O", 0.8872, 0.3416, 0.4566], ["O", 0.7217, 0.2313, 0.8854], ["O", 0.9263, 0.0245, 0.4745], ["O", 0.6508, 0.5205, 0.9573], ["O", 0.5361, 0.2366, 0.9523], ["O", 0.0083, 0.2012, 0.9378], ["O", 0.9502, 0.4187, 0.8596], ["O", 0.0128, 0.0647, 0.8653], ["Ta", 0.4813, 0.5284, 0.6552], ["O", 0.5505, 0.2753, 0.7808], ["O", 0.8747, 0.4936, 0.7387], ["O", 0.0866, 0.7632, 0.73], ["O", 0.1837, 0.0374, 0.7367], ["O", 0.4695, 0.2467, 0.5328], ["Ta", 0.7566, 0.9932, 0.4876], ["Ta", 0.1493, 0.9746, 0.5954], ["O", 0.5469, 0.0399, 0.5827], ["O", 0.8033, 0.5709, 0.8288], ["O", 0.749, 0.4856, 0.5511], ["Ta", 0.943, 0.6541, 0.7337], ["O", 0.7788, 0.3482, 0.7972], ["O", 0.2634, 0.2924, 0.4729], ["O", 0.5498, 0.6212, 0.6945], ["O", 0.0228, 0.5822, 0.7868], ["O", 0.3974, 0.418, 0.9811], ["O", 0.1623, 0.128, 0.8128], ["La", 0.2758, 0.5807, 0.828], ["O", 0.6421, 0.6236, 0.4599], ["O", 0.5999, 0.8035, 0.5574], ["O", 0.2367, 0.5819, 0.9563], ["O", 0.4622, 0.0253, 0.7842], ["O", 0.5037, 0.3846, 0.6786], ["O", 0.271, 0.2583, 0.906], ["O", 0.8518, 0.8643, 0.9784], ["La", 0.9838, 0.3821, 0.6748], ["O", 0.864, 0.6913, 0.6842], ["O", 0.9756, 0.6755, 0.5386], ["La", 0.7817, 0.4628, 0.9026], ["O", 0.1352, 0.6124, 0.8781], ["O", 0.6601, 0.7982, 0.8173], ["La", 0.6698, 0.4122, 0.7322], ["O", 0.0211, 0.3192, 0.793], ["La", 0.9799, 0.7122, 0.6148], ["O", 0.2653, 0.8593, 0.8059], ["Ta", 0.6144, 0.1397, 0.9172], ["O", 0.399, 0.9036, 0.9812], ["La", 0.7443, 0.6879, 0.5295], ["Ta", 0.6355, 0.6338, 0.8229], ["O", 0.1832, 0.7073, 0.4851], ["Ta", 0.3532, 0.94, 0.9217], ["O", 0.0785, 0.5755, 0.6926], ["La", 0.6244, 0.1857, 0.6542], ["O", 0.3224, 0.5943, 0.6672], ["O", 0.187, 0.3621, 0.6414], ["O", 0.5921, 0.9863, 0.4765], ["O", 0.5076, 0.2199, 0.8656], ["O", 0.6395, 0.5945, 0.7687], ["Ta", 0.1382, 0.965, 0.8437], ["O", 0.8028, 0.8785, 0.8945], ["O", 0.8377, 0.3736, 0.9707], ["O", 0.4792, 0.1156, 0.7067], ["O", 0.6878, 0.2057, 0.7201], ["O", 0.0527, 0.9053, 0.7958], ["O", 0.3952, 0.4798, 0.6024], ["Ta", 0.2421, 0.4305, 0.5947], ["La", 0.0283, 0.209, 0.5038], ["Ta", 0.2267, 0.645, 0.7102], ["O", 0.6238, 0.8671, 0.6474], ["O", 0.7604, 0.0544, 0.6175], ["O", 0.0558, 0.7466, 0.96], ["Ta", 0.0696, 0.1784, 0.767], ["O", 0.986, 0.9627, 0.6151], ["O", 0.2131, 0.9945, 0.9508], ["O", 0.768, 0.9838, 0.5429], ["O", 0.0968, 0.8651, 0.8844], ["O", 0.8492, 0.7646, 0.7597], ["La", 0.2857, 0.1718, 0.6843], ["O", 0.2734, 0.5024, 0.5242], ["O", 0.8671, 0.2117, 0.5481], ["La", 0.0836, 0.2647, 0.872]]}, "structure_after_r2scan": {"lattice_angstrom": [[11.347, 0.0, 0.0], [0.0, 11.347, 0.0], [0.0, 0.0, 32.763]], "sites_fractional": [["Al", 0.0141, 0.0217, 0.4298], ["Ga", 0.2299, 0.2212, 0.4206], ["Al", 0.9766, 0.4591, 0.4384], ["Ga", 0.2659, 0.7672, 0.4385], ["Al", 0.4854, 0.9562, 0.4388], ["Ga", 0.7793, 0.2516, 0.4258], ["Al", 0.5399, 0.525, 0.4407], ["Ga", 0.7291, 0.735, 0.4274], ["As", 0.1193, 0.3764, 0.3881], ["As", 0.3883, 0.1121, 0.3918], ["As", 0.1234, 0.8686, 0.3931], ["As", 0.3788, 0.6186, 0.3969], ["As", 0.6283, 0.3754, 0.3932], ["As", 0.8788, 0.1164, 0.3821], ["As", 0.6158, 0.8684, 0.3862], ["As", 0.8816, 0.6164, 0.3944], ["Al", 0.0006, 0.2513, 0.3436], ["Ga", 0.2499, 0.9957, 0.348], ["Al", 0.9998, 0.7467, 0.3483], ["Ga", 0.2536, 0.5026, 0.3481], ["Al", 0.5011, 0.2497, 0.3481], ["Ga", 0.7432, 0.9932, 0.3442], ["Al", 0.4911, 0.7407, 0.3465], ["Ga", 0.7515, 0.4993, 0.3477], ["As", 0.1246, 0.125, 0.3031], ["As", 0.3754, 0.375, 0.3031], ["As", 0.1246, 0.625, 0.3031], ["As", 0.3754, 0.875, 0.3031], ["As", 0.6246, 0.125, 0.3031], ["As", 0.8754, 0.375, 0.3031], ["As", 0.6246, 0.625, 0.3031], ["As", 0.8754, 0.875, 0.3031], ["Al", 0.0, 0.0, 0.2598], ["Ga", 0.25, 0.25, 0.2598], ["Al", 0.0, 0.5, 0.2598], ["Ga", 0.25, 0.75, 0.2598], ["Al", 0.5, 0.0, 0.2598], ["Ga", 0.75, 0.25, 0.2598], ["Al", 0.5, 0.5, 0.2598], ["Ga", 0.75, 0.75, 0.2598], ["As", 0.1246, 0.375, 0.2165], ["As", 0.3754, 0.125, 0.2165], ["As", 0.1246, 0.875, 0.2165], ["As", 0.3754, 0.625, 0.2165], ["As", 0.6246, 0.375, 0.2165], ["As", 0.8754, 0.125, 0.2165], ["As", 0.6246, 0.875, 0.2165], ["As", 0.8754, 0.625, 0.2165], ["Al", 0.0, 0.25, 0.1732], ["Ga", 0.25, 0.0, 0.1732], ["Al", 0.0, 0.75, 0.1732], ["Ga", 0.25, 0.5, 0.1732], ["Al", 0.5, 0.25, 0.1732], ["Ga", 0.75, 0.0, 0.1732], ["Al", 0.5, 0.75, 0.1732], ["Ga", 0.75, 0.5, 0.1732], ["As", 0.1246, 0.125, 0.1299], ["As", 0.3754, 0.375, 0.1299], ["As", 0.1246, 0.625, 0.1299], ["As", 0.3754, 0.875, 0.1299], ["As", 0.6246, 0.125, 0.1299], ["As", 0.8754, 0.375, 0.1299], ["As", 0.6246, 0.625, 0.1299], ["As", 0.8754, 0.875, 0.1299], ["Al", 0.9944, 0.0087, 0.086], ["Ga", 0.2402, 0.2563, 0.0845], ["Al", 0.9993, 0.5003, 0.0841], ["Ga", 0.2497, 0.7505, 0.0866], ["Al", 0.491, 0.0144, 0.0876], ["Ga", 0.7575, 0.24, 0.0854], ["Al", 0.5004, 0.504, 0.0862], ["Ga", 0.7512, 0.7472, 0.0877], ["As", 0.1152, 0.3765, 0.0361], ["As", 0.3705, 0.1386, 0.0399], ["As", 0.1119, 0.8708, 0.0454], ["As", 0.3931, 0.6474, 0.0417], ["As", 0.6174, 0.3623, 0.0471], ["As", 0.8948, 0.1406, 0.0372], ["As", 0.6338, 0.8965, 0.0512], ["As", 0.8623, 0.618, 0.041], ["Al", 0.982, 0.323, 0.9702], ["Ga", 0.256, 0.9833, 0.0074], ["Al", 0.9609, 0.7695, 0.0013], ["Ga", 0.2713, 0.4978, 0.0067], ["Al", 0.4737, 0.294, 0.9969], ["Ga", 0.7661, 0.9966, 0.005], ["Al", 0.5109, 0.8129, 0.0021], ["Ga", 0.7403, 0.4706, 0.0013], ["Ta", 0.6711, 0.9038, 0.5941], ["Ta", 0.6486, 0.2714, 0.828], ["La", 0.468, 0.5959, 0.9393], ["O", 0.9371, 0.1081, 0.7627], ["Ta", 0.1112, 0.605, 0.5197], ["O", 0.0593, 0.096, 0.5604], ["O", 0.2727, 0.2974, 0.5594], ["O", 0.2726, 0.5737, 0.7586], ["O", 0.4918, 0.4388, 0.4829], ["O", 0.6025, 0.7707, 0.9615], ["O", 0.7084, 0.0603, 0.9548], ["O", 0.6174, 0.5604, 0.6201], ["O", 0.4132, 0.2054, 0.6239], ["La", 0.9859, 0.9902, 0.9307], ["La", 0.6828, 0.7814, 0.707], ["La", 0.828, 0.9551, 0.7967], ["Ta", 0.3882, 0.3319, 0.8703], ["O", 0.1559, 0.8197, 0.594], ["O", 0.9028, 0.5118, 0.6181], ["O", 0.2891, 0.3709, 0.8283], ["Ta", 0.1878, 0.8934, 0.7566], ["O", 0.6805, 0.1031, 0.8095], ["Ta", 0.7447, 0.4583, 0.6109], ["O", 0.8021, 0.7948, 0.5918], ["Ta", 0.7484, 0.7581, 0.9272], ["O", 0.2923, 0.0024, 0.8724], ["O", 0.6026, 0.4188, 0.8522], ["O", 0.9438, 0.2221, 0.632], ["Ta", 0.9044, 0.1128, 0.5944], ["O", 0.132, 0.5591, 0.5798], ["O", 0.0478, 0.4894, 0.4854], ["O", 0.1159, 0.2654, 0.7175], ["O", 0.3715, 0.8729, 0.4551], ["O", 0.7354, 0.1677, 0.473], ["La", 0.6896, 0.3112, 0.5233], ["Ta", 0.4164, 0.1367, 0.5733], ["Ta", 0.5836, 0.1066, 0.7518], ["O", 0.1162, 0.128, 0.4453], ["O", 0.78, 0.8315, 0.4714], ["O", 0.3938, 0.491, 0.8867], ["O", 0.2093, 0.0359, 0.6447], ["O", 0.2898, 0.0374, 0.5635], ["Ta", 0.0917, 0.6012, 0.932], ["O", 0.6762, 0.3111, 0.5941], ["O", 0.2994, 0.8059, 0.7243], ["O", 0.0402, 0.4459, 0.9411], ["O", 0.3634, 0.7845, 0.9062], ["O", 0.4712, 0.6835, 0.8305], ["Ta", 0.9125, 0.4662, 0.8072], ["O", 0.7574, 0.3893, 0.6655], ["O", 0.5036, 0.0002, 0.9088], ["O", 0.6561, 0.6667, 0.8892], ["O", 0.6797, 0.9693, 0.7413], ["La", 0.4708, 0.9114, 0.8316], ["Ta", 0.3605, 0.3655, 0.5088], ["O", 0.8665, 0.6433, 0.9294], ["O", 0.8861, 0.3447, 0.4561], ["O", 0.7218, 0.2213, 0.8849], ["O", 0.9263, 0.027, 0.474], ["O", 0.6465, 0.518, 0.9576], ["O", 0.534, 0.238, 0.9512], ["O", 0.0106, 0.2024, 0.9384], ["O", 0.9465, 0.42, 0.8614], ["O", 0.0145, 0.0714, 0.8665], ["Ta", 0.4822, 0.5316, 0.6566], ["O", 0.5504, 0.2726, 0.7808], ["O", 0.8702, 0.4993, 0.7406], ["O", 0.089, 0.7671, 0.7328], ["O", 0.185, 0.047, 0.7376], ["O", 0.4749, 0.2464, 0.5314], ["Ta", 0.7561, 0.9964, 0.4868], ["Ta", 0.1493, 0.9807, 0.5965], ["O", 0.5457, 0.0436, 0.5827], ["O", 0.793, 0.5683, 0.8315], ["O", 0.7476, 0.4931, 0.5507], ["Ta", 0.9455, 0.6567, 0.7348], ["O", 0.7756, 0.3489, 0.7995], ["O", 0.2698, 0.2926, 0.4715], ["O", 0.5645, 0.6141, 0.6959], ["O", 0.0148, 0.5884, 0.7893], ["O", 0.3956, 0.4171, 0.9824], ["O", 0.1629, 0.1363, 0.814], ["La", 0.2837, 0.5892, 0.831], ["O", 0.6441, 0.6252, 0.459], ["O", 0.597, 0.8073, 0.5567], ["O", 0.2378, 0.5822, 0.9576], ["O", 0.459, 0.0263, 0.78], ["O", 0.5005, 0.3864, 0.6793], ["O", 0.2794, 0.2686, 0.9037], ["O", 0.8491, 0.8626, 0.9793], ["La", 0.9829, 0.3885, 0.6746], ["O", 0.8703, 0.695, 0.6842], ["O", 0.9736, 0.6792, 0.5367], ["La", 0.7732, 0.4636, 0.9025], ["O", 0.1352, 0.6092, 0.8788], ["O", 0.6648, 0.8164, 0.8177], ["La", 0.6647, 0.4201, 0.7337], ["O", 0.0206, 0.3276, 0.7938], ["La", 0.9789, 0.718, 0.6135], ["O", 0.2661, 0.8706, 0.8071], ["Ta", 0.6109, 0.1355, 0.9174], ["O", 0.395, 0.9004, 0.9829], ["La", 0.7415, 0.6926, 0.5285], ["Ta", 0.6374, 0.6563, 0.8241], ["O", 0.1854, 0.7071, 0.4847], ["Ta", 0.3481, 0.9345, 0.9234], ["O", 0.0807, 0.5769, 0.6966], ["La", 0.6251, 0.1924, 0.6534], ["O", 0.3293, 0.6006, 0.6717], ["O", 0.1812, 0.3689, 0.6384], ["O", 0.593, 0.9896, 0.4743], ["O", 0.5059, 0.2037, 0.8647], ["O", 0.6368, 0.6028, 0.7714], ["Ta", 0.1386, 0.9709, 0.8446], ["O", 0.8029, 0.8792, 0.8964], ["O", 0.8363, 0.3732, 0.9706], ["O", 0.4809, 0.1213, 0.7048], ["O", 0.6881, 0.2115, 0.7196], ["O", 0.0531, 0.9135, 0.7962], ["O", 0.3916, 0.4895, 0.6043], ["Ta", 0.243, 0.4363, 0.5924], ["La", 0.027, 0.2121, 0.5034], ["Ta", 0.2288, 0.6509, 0.7137], ["O", 0.6208, 0.8687, 0.6463], ["O", 0.759, 0.0577, 0.6169], ["O", 0.0534, 0.7431, 0.9603], ["Ta", 0.0738, 0.1879, 0.7673], ["O", 0.9837, 0.967, 0.6145], ["O", 0.208, 0.9916, 0.9522], ["O", 0.7657, 0.9875, 0.5421], ["O", 0.0947, 0.869, 0.8844], ["O", 0.8492, 0.7698, 0.7592], ["La", 0.2878, 0.1802, 0.6841], ["O", 0.2709, 0.4974, 0.5251], ["O", 0.8673, 0.2165, 0.548], ["La", 0.0892, 0.2709, 0.8735]]}, "definitions": "The barrier for holes is the channel's valence edge less the insulator's, and that for electrons is the insulator's conduction edge less the channel's. By our own rule, the glass's valence edge passes over one filled level for every 20 anions, which in oxides usually puts it 0.2 to 0.7 eV under the highest, and with nitrogen can put it further. Its conduction edge passes over up to as many empty levels that are spread over fewer than ten atoms.", "run_times": ["r²SCAN and HSE06 on the channel's crystal in our DFT code (8 atoms): 41 s on 16 vCPUs (AMD EPYC).", "melt, quench and vibrations of the glass with PET-MAD, 6 runs (93 atoms): 1,301 to 1,402 s each on 4 vCPUs (AMD EPYC).", "r²SCAN relaxation of the glass in our DFT code, 6 runs (93 atoms): 274 to 782 s each on 16 vCPUs (AMD EPYC, Intel Xeon).", "levels of the glass in our DFT code, once with HSE06 and twice with dielectric-dependent PBE0, 6 runs (93 atoms): 253 to 1,895 s each on 16 vCPUs (AMD EPYC, Intel Xeon).", "melt and quench of the insulator on the channel with PET-MAD, 10 runs (224 atoms): 870 to 2,498 s each on 16 vCPUs (AMD EPYC, Intel Xeon).", "r²SCAN relaxation of the stack in our DFT code, 10 runs (224 atoms): 222 to 834 s each on 16 vCPUs (AMD EPYC, Intel Xeon)."]}